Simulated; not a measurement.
{"formula": "Gd2HfO5", "space_group": "Pnma", "property": "Mössbauer parameters", "of": {"nucleus": "155Gd"}, "method": {"name": "r²SCAN", "program": "dft", "known_error": "In our tests its isomer shifts missed 17 measured ones by 0.02 mm/s on average, of a range of 0.7."}, "notes": ["The parameters are for atoms at rest. Velocities are for the γ ray of 86.5 keV. The coupling is eQVzz, for the ground level's tabulated quadrupole moment Q of +1270 mb (Stone, IAEA, INDC(NDS)-0833, 2021). A site's number counts its element's sites in the structure's order.", "The isomer shift is against a source in SmPd₃, from the density at the nucleus by a straight line that is fitted to the measured shifts of 17 sites. Thirteen of those sites are in closely related silicides, and none is in an oxide. In our tests on three metals, Vzz was 0.4 to 1.6 times the measured one.", "Spin–orbit coupling is left out, which can move the gradients at and beside Gd and Hf. In our tests it moved some heavy elements' by next to nothing, and Bi's in Bi₂Se₃ by over half.", "The gradients are those of the magnetic state, whose order, uneven filling of the orbitals or slight distortion can give a site a gradient or an asymmetry that the structure's symmetry forbids.", "The remaining notes are on the crystal's structure and ground state.", "The gap in r²SCAN is typically 20 to 30% too narrow, by our tests.", "r²SCAN can choose the wrong magnetic order, or give one to a crystal that really has none."], "caution": "The crystal's structure or ground state is in some doubt; see the notes after the results.", "values": {"sites": {"Gd1": {"isomer_shift_mm_per_s": 0.55, "quadrupole_coupling_mm_per_s": 5.03, "Vzz_1e21_V_per_m2": 11.4, "asymmetry": 0.19, "Vzz_axis": "at 86° to its shortest bond (to O)"}, "Gd2": {"isomer_shift_mm_per_s": 0.57, "quadrupole_coupling_mm_per_s": 6.04, "Vzz_1e21_V_per_m2": 13.7, "asymmetry": 0.09, "Vzz_axis": "towards a neighbouring O"}}, "mean_isomer_shift_mm_per_s": 0.56}, "structure": {"cell": {"a": 10.725, "b": 3.777, "c": 11.619}, "sites": [["Gd", "4c", 0.1239, 0.25, 0.2257], ["Gd", "4c", 0.131, 0.25, 0.5606], ["Hf", "4c", 0.1657, 0.25, 0.8884], ["O", "4c", 0.2325, 0.25, 0.0522], ["O", "4c", 0.2472, 0.25, 0.7331], ["O", "4c", 0.2635, 0.25, 0.3905], ["O", "4c", 0.4902, 0.25, 0.6509], ["O", "4c", 0.4988, 0.25, 0.1049]], "relaxed_in": "r²SCAN", "starting_structure": "a calculated one from the Alexandria database"}, "ground_state": {"method": "r²SCAN", "program": "dft", "energy_above_hull_meV_per_atom": 49, "magnetic_order": "antiferromagnetic", "kind_of_order_is_decided_in_this_method": false}, "notes_on_the_results": {"notes": ["No hyperfine field is given, since in our tests at Eu and Gd its contact part was 3 to 8 times the whole measured field.", "The remaining notes are on the crystal's structure and ground state.", "The magnetic order is undecided, since the lowest states are too close to rank with confidence."]}, "run_times": {"this_property": ["r²SCAN single point with electric field gradients (32 atoms, 90 k-points, spin-polarised): 1.8 min on 16 vCPUs (AMD EPYC)."]}}